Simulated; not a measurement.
{"formula": "Pd3Cu2Sn", "space_group": "Cmmm", "property": "electric field gradients and quadrupole couplings", "method": {"name": "r²SCAN", "program": "our DFT code", "known_error": "In our tests on 74 crystals, 83 quadrupole couplings of various elements lay typically 10% from the measured ones, and within 25% four times in five, though small ones can be far off."}, "notes": ["The gradients are for atoms at rest. Vzz is the tensor's principal value of largest size. A coupling is the size of eQVzz/h, for the isotope's tabulated quadrupole moment Q (Stone, IAEA, INDC(NDS)-0833, 2021). A site's number counts its element's sites in the structure's order.", "Spin–orbit coupling is left out, which can move the gradients at and beside Sn. In our tests it moved some heavy elements' by next to nothing, and Bi's in Bi₂Se₃ by over half."], "caution": "Some of these results are doubtful; see the notes after them.", "values": {"sites": {"Pd1": {"Vzz_1e21_V_per_m2": 3.56, "asymmetry": 0.22, "isotope": "105Pd", "quadrupole_coupling_size_MHz": 56.8, "highest_NQR_line_MHz": 16.9}, "Pd2": {"Vzz_1e21_V_per_m2": -3.07, "asymmetry": 0.48, "isotope": "105Pd", "quadrupole_coupling_size_MHz": 49.0, "highest_NQR_line_MHz": 14.1}, "Cu1": {"Vzz_1e21_V_per_m2": 0.54, "asymmetry": 0.85, "Vzz_axis": "along b", "isotope": "63Cu", "quadrupole_coupling_size_MHz": 2.86, "highest_NQR_line_MHz": 1.59}, "Cu2": {"Vzz_1e21_V_per_m2": -0.9, "asymmetry": 0.58, "Vzz_axis": "along c (towards a neighbouring Cu)", "isotope": "63Cu", "quadrupole_coupling_size_MHz": 4.81, "highest_NQR_line_MHz": 2.53}, "Cu3": {"Vzz_1e21_V_per_m2": 1.93, "asymmetry": 0.25, "Vzz_axis": "along c (towards a neighbouring Sn)", "isotope": "63Cu", "quadrupole_coupling_size_MHz": 10.3, "highest_NQR_line_MHz": 5.18}, "Sn": {"Vzz_1e21_V_per_m2": 1.83, "asymmetry": 0.78}}}, "structure": {"cell": {"a": 4.5, "b": 13.538, "c": 5.783}, "sites": [["Pd", "4k", 0, 0, 0.2382], ["Pd", "8n", 0, 0.3346, 0.2436], ["Cu", "2b", 0.5, 0, 0], ["Cu", "2c", 0.5, 0, 0.5], ["Cu", "4i", 0, 0.1676, 0], ["Sn", "4j", 0, 0.1603, 0.5]], "relaxed_in": "r²SCAN", "starting_structure": "a calculated one from the Alexandria database"}, "ground_state": {"method": "r²SCAN", "program": "our DFT code", "energy_above_hull_meV_per_atom": 46, "magnetic_order": "none"}, "notes_on_the_results": {"notes": ["At Cu1, a coarser mesh of k-points changes the gradient by 11%.", "At Cu2, a coarser mesh of k-points changes the gradient by 10%.", "By Löwdin's projections, Cu1's d orbitals hold 9.80 electrons, and dxy + dx²−y² − (dxz + dyz)/2 − dz² is 0.00, with z along the axis of Vzz; Cu2's d orbitals hold 9.81 electrons, and dxy + dx²−y² − (dxz + dyz)/2 − dz² is −0.01, with z along the axis of Vzz; Cu3's d orbitals hold 9.79 electrons, and dxy + dx²−y² − (dxz + dyz)/2 − dz² is +0.03, with z along the axis of Vzz. These counts move charge from anions to cations, so they compare only between sites with like neighbours, and to about 0.03 electron. A positive imbalance makes Vzz more positive, but uneven p orbitals, which aren't counted, often outweigh it.", "The gradient at Pd1 and Pd2 is what is left of large parts that cancel. In our repeats of gradients over 0.3 × 10²¹ V/m² that passed our other checks, our DFT code's and VASP's sizes differed by over a quarter at 3 of 36 sites of Pd and 12 of 55 of Pt.", "At Pd1, Pd2 and Sn, a coarser mesh of k-points may change the gradient by up to a quarter, or by 0.04 × 10²¹ V/m² where it is small.", "Where the asymmetry is near 1, Vzz's sign and axis say little."]}, "run_times": {"this_property": ["Our DFT code, r²SCAN single point with electric field gradients, 2 runs (12 atoms): 10 s (540 k-points) and 20 s (1,050 k-points) on 16 vCPUs (AMD EPYC).", "Our DFT code, r²SCAN single point (12 atoms, 540 k-points): 16 s on 16 vCPUs (AMD EPYC).", "Together these used 12 vCPU-minutes."]}}